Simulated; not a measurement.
{"series": "surface segregation, as the dopant changes (crystal: Si; face: (001)-2×1; cover: none; top layers: with its top layer of P; where the dopant replaces only Si, whose outermost layer is the buried second one)", "what_changes": "the dopant", "about": "These values are gathered from the members' own records, and the series may have further members that aren't given here. A pair of members is compared in the methods that have both. The methods disagree on it if two put it in opposite orders, each by more than any stated margin, and it's otherwise too close to tell if one is within that margin. Signs are counted likewise. A percentage is null where the mean size is within the margin. Agreement between methods doesn't show that they're right.", "quantities": [{"quantity": "the segregation energy from a deep layer to the lowest site in the outermost layer of the atoms that it replaces, with any cover left in place, in eV", "methods_and_checks": ["Plane-wave PAW DFT on slabs in the DFT code, with no zero-point terms. The structures were relaxed with r²SCAN+rVV10, and any other method is a single point on those. This sort of step missed our check against measurements. Against 6 measured segregation enthalpies on Si(001) and Ge(001), r²SCAN+rVV10 was off by 0.29 eV on average (53% of their mean size), and too low in 4. On the same structures the error was 0.30 eV (53%) in HSE06-D3(BJ), 0.26 eV (47%) in rev-vdW-DF2, 0.28 eV (51%) in RPBE. Of 9 differences over 0.3 eV between those cases, r²SCAN+rVV10 had the right sign in 8, and was off by 0.39 eV (72%) on average. The references are all one laboratory's, from growth that may not have reached equilibrium, and no compound was checked. RPBE has no dispersion term, so can put a state that dispersion binds, as it does a large adsorbed molecule, far too high. The methods' agreement is therefore also counted without it. "], "members": [{"member": "As", "note": "The program warned of one of its states in HSE06-D3(BJ).", "r²SCAN+rVV10": 0.02, "HSE06-D3(BJ)": 0.0, "rev-vdW-DF2": -0.04, "RPBE": -0.05}, {"member": "Bi", "note": "Its own record lists a doubt. The program warned of one of its states in HSE06-D3(BJ).", "r²SCAN+rVV10": -1.04, "HSE06-D3(BJ)": -0.96, "rev-vdW-DF2": -1.03, "RPBE": -1.05}, {"member": "C", "r²SCAN+rVV10": 0.97, "HSE06-D3(BJ)": 1.0, "rev-vdW-DF2": 0.85, "RPBE": 0.84}, {"member": "Ge", "r²SCAN+rVV10": 0.03, "HSE06-D3(BJ)": 0.02, "rev-vdW-DF2": -0.02, "RPBE": -0.03}, {"member": "N", "note": "Its own record lists a doubt.", "r²SCAN+rVV10": -0.02, "HSE06-D3(BJ)": -0.01, "rev-vdW-DF2": -0.04, "RPBE": -0.03}, {"member": "P", "note": "Its own record lists a doubt. On a finer k-mesh, r²SCAN+rVV10 gives 0.42 eV. The program warned of one of its states in HSE06-D3(BJ).", "r²SCAN+rVV10": 0.25, "HSE06-D3(BJ)": 0.2, "rev-vdW-DF2": 0.27, "RPBE": 0.26}, {"member": "Pb", "note": "Its own record lists a doubt.", "r²SCAN+rVV10": -0.73, "HSE06-D3(BJ)": -0.65, "rev-vdW-DF2": -0.76, "RPBE": -0.78}, {"member": "S", "note": "Its own record lists a doubt.", "r²SCAN+rVV10": -0.71, "HSE06-D3(BJ)": -0.81, "rev-vdW-DF2": -0.46, "RPBE": -0.57}, {"member": "Te", "note": "Its own record lists a doubt.", "r²SCAN+rVV10": -1.25, "HSE06-D3(BJ)": -1.26, "rev-vdW-DF2": -1.19, "RPBE": -1.21}], "agreement": {"margin": 0.03, "all methods but RPBE": {"on_each_member's_sign": {"agree": 6, "disagree": 0, "too_close_to_tell": 3}, "on_each_pair's_order": {"agree": 32, "disagree": 1, "too_close_to_tell": 3}}, "all methods": {"on_each_member's_sign": {"agree": 6, "disagree": 0, "too_close_to_tell": 3}, "on_each_pair's_order": {"agree": 32, "disagree": 1, "too_close_to_tell": 3}}, "HSE06-D3(BJ) against r²SCAN+rVV10": {"on_each_member's_sign": {"agree": 6, "disagree": 0, "too_close_to_tell": 3}, "on_each_pair's_order": {"agree": 32, "disagree": 0, "too_close_to_tell": 4}, "mean_difference": 0.00111, "mean_absolute_difference_as_percent_of_the_mean_size": 7.8, "mean_absolute_difference_in_changes_between_members_as_percent_of_their_mean_size": 8.2}, "rev-vdW-DF2 against r²SCAN+rVV10": {"on_each_member's_sign": {"agree": 6, "disagree": 0, "too_close_to_tell": 3}, "on_each_pair's_order": {"agree": 32, "disagree": 0, "too_close_to_tell": 4}, "mean_difference": 0.00667, "mean_absolute_difference_as_percent_of_the_mean_size": 12.4, "mean_absolute_difference_in_changes_between_members_as_percent_of_their_mean_size": 13.5}, "RPBE against r²SCAN+rVV10": {"on_each_member's_sign": {"agree": 6, "disagree": 0, "too_close_to_tell": 3}, "on_each_pair's_order": {"agree": 32, "disagree": 0, "too_close_to_tell": 4}, "mean_difference": -0.0156, "mean_absolute_difference_as_percent_of_the_mean_size": 10.4, "mean_absolute_difference_in_changes_between_members_as_percent_of_their_mean_size": 10.6}}}, {"quantity": "the segregation energy from a deep layer to the lowest site in the second outermost layer of the atoms that it replaces, with any cover left in place, in eV", "methods_and_checks": ["Plane-wave PAW DFT on slabs in the DFT code, with no zero-point terms. The structures were relaxed with r²SCAN+rVV10, and any other method is a single point on those. This sort of step missed our check against measurements. Against 6 measured segregation enthalpies on Si(001) and Ge(001), r²SCAN+rVV10 was off by 0.29 eV on average (53% of their mean size), and too low in 4. On the same structures the error was 0.30 eV (53%) in HSE06-D3(BJ), 0.26 eV (47%) in rev-vdW-DF2, 0.28 eV (51%) in RPBE. Of 9 differences over 0.3 eV between those cases, r²SCAN+rVV10 had the right sign in 8, and was off by 0.39 eV (72%) on average. The references are all one laboratory's, from growth that may not have reached equilibrium, and no compound was checked. RPBE has no dispersion term, so can put a state that dispersion binds, as it does a large adsorbed molecule, far too high. The methods' agreement is therefore also counted without it. "], "members": [{"member": "As", "note": "The program warned of one of its states in HSE06-D3(BJ).", "r²SCAN+rVV10": -0.21, "HSE06-D3(BJ)": -0.31, "rev-vdW-DF2": -0.12, "RPBE": -0.07}, {"member": "Bi", "note": "Its own record lists a doubt. The program warned of one of its states in HSE06-D3(BJ).", "r²SCAN+rVV10": -0.51, "HSE06-D3(BJ)": -0.49, "rev-vdW-DF2": -0.47, "RPBE": -0.49}, {"member": "C", "r²SCAN+rVV10": -1.09, "HSE06-D3(BJ)": -1.15, "rev-vdW-DF2": -1.0, "RPBE": -1.0}, {"member": "Ge", "r²SCAN+rVV10": -0.07, "HSE06-D3(BJ)": -0.08, "rev-vdW-DF2": -0.09, "RPBE": -0.09}, {"member": "N", "note": "Its own record lists a doubt. The program warned of one of its states in HSE06-D3(BJ).", "r²SCAN+rVV10": -0.95, "HSE06-D3(BJ)": -1.0, "rev-vdW-DF2": -0.97, "RPBE": -0.86}, {"member": "P", "note": "Its own record lists a doubt. On a finer k-mesh, r²SCAN+rVV10 gives -0.42 eV. The program warned of one of its states in HSE06-D3(BJ).", "r²SCAN+rVV10": -0.48, "HSE06-D3(BJ)": -0.61, "rev-vdW-DF2": -0.36, "RPBE": -0.31}, {"member": "Pb", "note": "Its own record lists a doubt.", "r²SCAN+rVV10": -0.59, "HSE06-D3(BJ)": -0.57, "rev-vdW-DF2": -0.58, "RPBE": -0.6}, {"member": "S", "note": "Its own record lists a doubt. The program warned of one of its states in HSE06-D3(BJ).", "r²SCAN+rVV10": -0.26, "HSE06-D3(BJ)": -0.4, "rev-vdW-DF2": -0.12, "RPBE": -0.02}, {"member": "Te", "note": "Its own record lists a doubt. The program warned of one of its states in HSE06-D3(BJ).", "r²SCAN+rVV10": -0.32, "HSE06-D3(BJ)": -0.32, "rev-vdW-DF2": -0.29, "RPBE": -0.31}], "agreement": {"margin": 0.03, "all methods but RPBE": {"on_each_member's_sign": {"agree": 9, "disagree": 0}, "on_each_pair's_order": {"agree": 28, "disagree": 3, "too_close_to_tell": 5}}, "all methods": {"on_each_member's_sign": {"agree": 8, "disagree": 0, "too_close_to_tell": 1}, "on_each_pair's_order": {"agree": 27, "disagree": 5, "too_close_to_tell": 4}}, "HSE06-D3(BJ) against r²SCAN+rVV10": {"on_each_member's_sign": {"agree": 9, "disagree": 0}, "on_each_pair's_order": {"agree": 32, "disagree": 2, "too_close_to_tell": 2}, "mean_difference": -0.05, "mean_absolute_difference_as_percent_of_the_mean_size": 11.8, "mean_absolute_difference_in_changes_between_members_as_percent_of_their_mean_size": 18.7}, "rev-vdW-DF2 against r²SCAN+rVV10": {"on_each_member's_sign": {"agree": 9, "disagree": 0}, "on_each_pair's_order": {"agree": 31, "disagree": 0, "too_close_to_tell": 5}, "mean_difference": 0.0533, "mean_absolute_difference_as_percent_of_the_mean_size": 12.5, "mean_absolute_difference_in_changes_between_members_as_percent_of_their_mean_size": 17.9}, "RPBE against r²SCAN+rVV10": {"on_each_member's_sign": {"agree": 8, "disagree": 0, "too_close_to_tell": 1}, "on_each_pair's_order": {"agree": 31, "disagree": 2, "too_close_to_tell": 3}, "mean_difference": 0.0811, "mean_absolute_difference_as_percent_of_the_mean_size": 17.6, "mean_absolute_difference_in_changes_between_members_as_percent_of_their_mean_size": 26.7}}}]}